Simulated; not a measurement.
{"formula": "CaPdP2O7", "space_group": "Imma", "property": "point defect", "of": {"defect": "Ca vacancy"}, "method": {"name": "r²SCAN supercell at one k-point, searched from several starting structures in PBEsol, corrected for its size, and set against HSE06's band edges", "program": "VASP 6.6.1, with our DFT code for the band edges and the permittivity, and pydefect 0.10.1 for the correction"}, "notes": ["Charges from +2 to −2 were calculated, in a supercell of 110 atoms whose images lie 11.5 Å apart. There, at one mean-value k-point, away from Γ, VASP relaxed 13 defect structures with PBEsol, and then, with r²SCAN, the best at each charge that the defect held. A relaxation stops, often at its first step in the second functional, once it is predicted to gain under 4 meV more in the first or 8 meV in the second, and that gain is counted. One that runs out of steps may have up to 50 meV left. The size correction (after Kumagai and Oba) uses a static permittivity of 6.6 to 15.7 by axis.", "At a charge of 0 or above, the vacancy's holes can bond the anions around it in many ways. So further starting structures brought those anions together, or moved one towards the empty site. The most promising new structures, if any, were also relaxed in r²SCAN, and count where it finds them clearly lower. A still lower one isn't ruled out."], "caution": "Some of these results are doubtful; see the notes after them.", "structure": {"cell": {"a": 5.873, "b": 12.963, "c": 7.26}, "sites": [["Ca", "4a", 0, 0, 0], ["Pd", "4c", 0.25, 0.25, 0.25], ["P", "8h", 0, 0.1398, 0.5616], ["O", "4e", 0, 0.25, 0.6632], ["O", "8h", 0, 0.0574, 0.7031], ["O", "16j", 0.2192, 0.1374, 0.4434]], "relaxed_in": "r²SCAN", "starting_structure": "a calculated one from the Materials Cloud three-dimensional crystals database, as copied in the data set Massive Atomic Diversity"}, "values": {"host_band_gap_eV": 2.37, "stable_charges": [-1, -2], "further_charges_may_be_stable": true, "transition_levels": [{"charges": "-1/-2", "above_valence_band_eV": null, "below_conduction_band_eV": null}], "formation_energy_with_fermi_level_at_valence_band_top_eV": {"-1": null, "-2": 3.23}, "formation_energy_with_fermi_level_in_mid_gap_eV": 0.85, "growth_for_these_energies": {"favours_the_defect": "most", "chemical_potentials_from_elements_at_0_K_eV": {"Ca": -7.89}, "in_equilibrium_with": ["O₂ gas at 1000 K and 1 bar", "solid PdP₂O₆ from the Materials Project"]}, "opposite_growth": {"chemical_potentials_from_elements_at_0_K_eV": {"Ca": -7.23}, "in_equilibrium_with": ["elemental Pd", "solid Ca₂P₂O₇"], "adds_to_formation_energy_eV": 0.67}}, "ground_state": {"method": "r²SCAN", "program": "our DFT code", "energy_above_hull_meV_per_atom": 0, "magnetic_order": "none"}, "notes_on_the_results": {"notes": ["Aligned by the mean electrostatic potential, HSE06's valence-band top lies 0.99 eV below r²SCAN's, and its conduction-band bottom 0.66 eV above r²SCAN's, whose gap is 0.72 eV with the supercell's settings. Unless it is said below, a deep level stays put while those edges move, so its depth changes by that edge's shift.", "The level (−1/−2) isn't settled: at a charge of −1, no state was found that holds its hole, but with a calculated band mass of 0.87 free-electron masses that would be bound too tightly for a hydrogen-like model. It isn't known whether the defect can turn positive.", "At a charge of −2, its 6 nearest O (at first 2.28 to 2.46 Å away) move about 0.15 Å outwards.", "These further numbers aren't settled. With a calculated band mass of 0.87 free-electron masses, a hydrogen-like model would bind the hole at a charge of −1 by roughly 0.58 eV, though it doesn't hold for so tight an orbit.", "Whether a charge more positive than −1 is stable isn't known, since that turns on an energy that this method can't give.", "These numbers aren't settled, and are only for information. With the Fermi level at the valence-band top, the formation energy came out at 2.84 eV or less at a charge of 0 and 2.98 eV or less at −1. A bound isn't a run's energy, but that of the next charge with a weakly bound carrier added.", "O₂ is taken as no richer than at 1000 K and 1 bar, and all else is at 0 K. With the Fermi level less than 0.76 eV below the conduction-band bottom its energy is below zero, so it would form until it had pushed the Fermi level back.", "The remaining notes are on the crystal's structure and ground state.", "In our tests on compounds of Rh, Ir, Pd, Pt or Au with oxygen or a halogen, so narrow a gap in r²SCAN was typically 45 to 65% narrower than HSE06's, which may itself be too wide."], "on_the_method": {"known_error": "This sort of defect wasn't checked systematically, but donors' levels deeper than 0.1 eV were 0.4 eV from measured ones on average, and anion vacancies' 0.6 eV; formation energies were 0.5 eV off for Schottky and Frenkel pairs, nearly all in halides, and a like calculation of neutral oxygen vacancies was 0.8 eV off."}}, "run_times": {"this_property": ["Our DFT code, r²SCAN single point (22 atoms, 32 k-points): 9 s on 4 vCPUs (AMD EPYC).", "Our DFT code, HSE06 single point with band energies (22 atoms, 75 k-points, bands at 2 k-points): 2.6 min on 16 vCPUs (AMD EPYC).", "Our DFT code, r²SCAN single point with band energies (22 atoms, 75 k-points, bands at 4 k-points): 14 s on 4 vCPUs (AMD EPYC).", "Our DFT code, r²SCAN DFPT Γ-point phonons, permittivity and Born charges with their ground state (22 atoms, 135 k-points, further k-points of its own for the field's response): 3.1 min on 16 vCPUs (AMD EPYC).", "pydefect, finite-size charge corrections, 6 runs: 2 to 3 s each on 4 vCPUs, summing to 16 s.", "Its runs, timed or not, include those on the perfect crystal, and any on an element, but not those behind its hull of competing phases."]}}